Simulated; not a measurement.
{"formula": "EuGd4N5", "space_group": "I4/mmm", "property": "band gap", "method": {"name": "HSE06, without phonons or spin–orbit coupling", "program": "dft", "known_error": "In our tests HSE06 and r²SCAN disagreed on which magnets are half-metals, as on Co₂MnSi and Co₂FeSi, and we have no test of one spin's gap against measurement."}, "notes": ["HSE06 exaggerates a metal's splitting of the spins, and can make a half-metal of one that really has no such gap, or no moments.", "The calculation keeps the crystal's symmetry, so it could miss a gap that needs orbitals or charges to order, or atoms to pair.", "The remaining notes are on the crystal's structure and ground state.", "r²SCAN puts Eu's filled 4f levels too high, which narrows the gap of a compound of divalent Eu or closes it, and its volume can be 5% too small. It also binds trivalent Eu too weakly, by about 0.6 eV for each Eu atom beyond its usual error, in our test against measurement.", "r²SCAN can give a metal moments that are too large, or that the real one lacks, and can choose the wrong order."], "caution": "The crystal's structure or ground state is in some doubt; see the notes after the results.", "structure": {"cell": {"a": 3.529, "c": 24.866}, "sites": [["Eu", "2a", 0, 0, 0], ["Gd", "4e", 0, 0, 0.2001], ["Gd", "4e", 0, 0, 0.3996], ["N", "2b", 0, 0, 0.5], ["N", "4e", 0, 0, 0.1014], ["N", "4e", 0, 0, 0.3]], "relaxed_in": "r²SCAN", "starting_structure": "a calculated one, made by putting other elements into a structure from the Materials Project or the Crystallography Open Database and relaxing it with the learned potential PET-OMat"}, "values": {"band_gap_eV": 0.0, "gap_of_one_spin_eV": 1.78}, "ground_state": {"method": "r²SCAN", "program": "dft", "energy_above_hull_meV_per_atom": 3, "band_gap_eV": 0.0, "magnetic_order": "ferromagnetic"}, "notes_on_the_results": {"notes": ["It is a half-metal in HSE06: the minority spin has a gap of 1.78 eV, with the Fermi level about 1.0 eV above the gap's lower edge.", "In r²SCAN it is a half-metal too.", "The remaining notes are on the crystal's structure and ground state.", "Its Eu has a moment of about 6 μB, which marks it as trivalent, or nearly so. The real trivalent ion has no moment in its ground state, since its orbital moment, which is left out here, cancels its spin. r²SCAN also puts its one empty majority-spin 4f level at or just above the Fermi level, which closes any real gap or makes it far too narrow."]}, "run_times": {"this_property": ["HSE06 single point with band energies, unfinished (10 atoms, 144 k-points, bands at 9 k-points, spin-polarised): 5.0 h on 16 vCPUs (Intel Xeon).", "PBEsol+U single point (10 atoms, 25 k-points, spin-polarised): 9 s on 4 vCPUs (AMD EPYC).", "PBEsol+U search for the lowest filling of the orbitals (10 atoms, 25 k-points, spin-polarised, light settings): 68 s on 4 vCPUs (AMD EPYC).", "PBEsol+U single point (10 atoms, 25 k-points, spin-polarised): 5 s on 4 vCPUs (AMD EPYC).", "HSE06 single point with band energies (10 atoms, 144 k-points, bands at 9 k-points, spin-polarised): 75 s on 16 vCPUs (AMD EPYC).", "Together these used 80 vCPU-hours."]}}